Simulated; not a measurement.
{"formula": "BeSnP2", "space_group": "I-42d", "property": "point defect", "of": {"defect": "Sb on Sn's site"}, "method": {"name": "DD-RSH-CAM supercell at one k-point, with the atoms held where r²SCAN left them after a search in PBEsol, and corrected for its size", "program": "VASP 6.6.1, with our DFT code for the band gap and the permittivities, and pydefect 0.10.1 for the correction", "known_error": "Seventeen donors' levels were 0.19 eV from measured ones on average, but the six deeper than 0.1 eV were 0.4 off and the worst 1.7."}, "notes": ["Charges from +1 to −1 were calculated, in a supercell of 48 atoms whose images lie 10.1 Å apart. There, at one mean-value k-point, away from Γ, VASP relaxed ten defect structures with PBEsol, and then, with r²SCAN, the best at each charge that the defect held. A relaxation stops, often at its first step in the second functional, once it is predicted to gain under 4 meV more in the first or 8 meV in the second, and that gain is counted. One that runs out of steps may have up to 50 meV left. The size correction (after Kumagai and Oba) uses a static permittivity of 11.7 to 11.8 by axis.", "Only the nearest neighbours are listed, so longer bonds may be left out.", "The remaining notes are on the crystal's structure and ground state.", "The gap in r²SCAN is typically 20 to 30% too narrow, by our tests."], "caution": "Some of these results are doubtful; see the notes after them.", "values": {"host_band_gap_eV": 1.7, "stable_charges": null, "transition_levels": [{"charges": "+1/0", "above_valence_band_eV": null, "below_conduction_band_eV": null}, {"charges": "0/-1", "above_valence_band_eV": null, "below_conduction_band_eV": null}]}, "structure": {"cell": {"a": 5.408, "c": 10.874}, "sites": [["Be", "4a", 0, 0, 0], ["Sn", "4b", 0, 0, 0.5], ["P", "8d", 0.1986, 0.25, 0.125]], "relaxed_in": "r²SCAN", "starting_structure": "a calculated one from the Materials Project"}, "ground_state": {"method": "r²SCAN", "program": "our DFT code", "energy_above_hull_meV_per_atom": 5, "magnetic_order": "none"}, "notes_on_the_results": {"notes": ["VASP then ran DD-RSH-CAM on three of the defect's structures and on the perfect cell, with the atoms held. Those are the states that were stable in r²SCAN or might become so, and the hybrid hasn't tested any other charge. The valence-band top is the perfect cell's highest level, moved by r²SCAN's step from its k-point to the true top, and the gap of 1.7 eV is DD-RSH-CAM's by our DFT code. These values leave out spin–orbit coupling, which narrows the ground state's gap by 0.03 eV. DD-RSH-CAM's share of exact exchange falls from 100% at short range to 10% at long range, which is the inverse of the crystal's electronic permittivity, and is half way between at 0.4 Å.", "A carrier is widely spread in the hybrid. In so small a cell its exchange with itself and the size correction then make its level too deep, so that isn't settled.", "As the Fermi level rises through the gap, the defect's charge seems to go from +1 to 0, then −1. (+1/0) isn't settled, and came out 1.21 eV above the valence-band top and 0.49 eV below the conduction-band bottom. (0/−1) isn't settled, and came out 1.44 eV above the valence-band top and 0.26 eV below the conduction-band bottom.", "Counting from the valence-band top, the study from r²SCAN's energies, in HSE06's gap of 1.6 eV, has (+1/0) at 1.22 eV; (0/−1) at 1.49 eV. That puts (+1/0) 0.42 eV and (0/−1) 0.15 eV below HSE06's conduction-band bottom.", "At a charge of +1, it has 4 P at 2.51 Å, where Sn had 4 P at 2.52 Å. At a charge of 0, with one unpaired electron and 61% of the atoms' spin on one Sb and four P, it has 4 P at 2.58 Å, where Sn had 4 P at 2.52 Å. At a charge of −1, it has 4 P at 2.60 Å, where Sn had 4 P at 2.52 Å.", "At a charge of 0 and −1 a carrier has a wide orbital, which in so small a cell gains up to 0.19 eV too much by exchange with itself, so it may be bound that much less.", "At a charge of −1 the extra electrons spread widely from each of the search's usual starting structures that settled in PBEsol, whose conduction band lies too low. So three distorted starting structures were relaxed again at a k-point where that band lies 0.67 eV higher. None gave a settled structure with those electrons localised in the gap. A DX centre isn't ruled out."]}, "run_times": {"this_property": ["Our DFT code, r²SCAN DFPT permittivity and Born charges with their ground state (8 atoms, 147 k-points, 8×8×8 k-mesh for the density and further k-points of its own for the field's response): 21 s on 16 vCPUs (AMD EPYC).", "Our DFT code, RPA@r²SCAN dielectric matrix at one q-point with its ground state (8 atoms, 4 k-points, 663 empty bands, 150 eV screening cutoff): 6 s on 16 vCPUs (AMD EPYC).", "Our DFT code, DD-RSH-CAM single point (8 atoms, 5×5×5 k-mesh): 25 s on 16 vCPUs (Intel Xeon).", "Our DFT code, DD-RSH-CAM's screened stand-in single point with band energies (8 atoms, 5×5×5 k-mesh, bands at 3 k-points): 56 s on 16 vCPUs (AMD EPYC).", "Our DFT code, r²SCAN single point (8 atoms, 75 k-points): 6 s on 4 vCPUs (Intel Xeon Platinum 8488C).", "Our DFT code, HSE06 single point with band energies (8 atoms, 5×5×5 k-mesh, bands at 3 k-points): 62 s on 16 vCPUs (AMD EPYC).", "Our DFT code, r²SCAN single point with band energies (8 atoms, 147 k-points, bands at 4 k-points): 7 s on 4 vCPUs (AMD EPYC).", "Our DFT code, r²SCAN DFPT Γ-point phonons, permittivity and Born charges with their ground state (8 atoms, 147 k-points, 8×8×8 k-mesh for the density and further k-points of its own for the field's response): 29 s on 16 vCPUs (AMD EPYC).", "pydefect, finite-size charge corrections, 13 runs: 2 to 3 s each on 4 vCPUs, summing to 35 s.", "Its runs, timed or not, include those on the perfect crystal, and the semilocal search for the defect's structures."]}}